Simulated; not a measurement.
{"formula": "La2Rh3IrGe4", "space_group": "P-4m2", "property": "optical response and colour of a metal", "method": {"name": "r²SCAN", "program": "dft", "known_error": "In our tests on 21 metals, its reflectance near 633 nm missed the measured one by 4 percentage points in the median, but by 19 to 28 in copper, TiN and AuAl₂, and in an earlier test by 38 in VN."}, "notes": ["The spectrum is that of independent particles, without local fields or spin–orbit coupling. The free electrons' damping isn't calculated, but taken as 0.1 eV. The transitions between bands are smeared by 0.1 eV, and their lifetimes, which would smooth peaks and dips, are left out.", "A reflectance is a flat surface's at normal incidence, and the colour is that of its mirror reflection in daylight. They and ε are means over polarisations. The film is free-standing and has that mean ε, and the sunlight is AM1.5G. The sphere is far smaller than the wavelength, and a value for a range is a mean over photon energy. The dip is the lowest clear local minimum from 390 to 750 nm, and its place is only rough.", "r²SCAN misplaces the f levels of La, so the transitions from or to them are unreliable.", "The lowest plasmon is taken as the first energy at which ε₁ rises through zero with an ε₂ under 2, or under 5 if that zero is sharp. The strongest peak of energy loss can lie far higher. Over 8 eV ε₁ often grazes zero, so the plasmon can be many eV wide, and another zero could have counted. Its energy hasn't been tested against measurement."], "structure": {"cell": {"a": 4.191, "c": 10.647}, "sites": [["La", "2g", 0, 0.5, 0.2512], ["Rh", "1a", 0, 0, 0], ["Rh", "1b", 0.5, 0.5, 0], ["Rh", "1c", 0.5, 0.5, 0.5], ["Ir", "1d", 0, 0, 0.5], ["Ge", "2g", 0, 0.5, 0.6226], ["Ge", "2g", 0, 0.5, 0.879]], "relaxed_in": "r²SCAN", "starting_structure": "a calculated one from the Materials Project"}, "values": {"unscreened_plasma_energy_of_free_electrons_eV": 3.93, "least_unscreened_plasma_energy_over_polarisations_eV": 3.11, "polarisation_of_plasmon_and_onset": "along c", "lowest_plasmon_eV": 14.12, "interband_onset_eV": null, "reflectance_percent": {"450 nm": 46, "550 nm": 42, "633 nm": 48, "650 nm": 48}, "permittivity_at_633_nm": {"ε1": 3.1, "ε2": 16}, "dip_in_reflectance": {"wavelength_nm": 540, "reflectance_percent": 42}, "interband_ε2": {"0.5 eV": 35, "0.75 eV": 26, "1 eV": 25, "1.25 eV": 20, "1.5 eV": 17, "2 eV": 16, "3 eV": 12, "5 eV": 9.1}, "colour_CIELAB": {"L*": 72, "a*": 5, "b*": -2, "C*": 5}, "sunlight_absorbed_by_an_opaque_piece_percent": 48, "daylight_through_a_10_nm_film_percent": 30, "width_of_hyperbolic_range_eV": 0.0, "absorption_of_a_small_sphere_in_water_um2_per_um3": {"400 to 700 nm": 16, "700 to 1350 nm": 6.8}, "mean_interband_ε2_from_800_to_2500_nm": 24}, "ground_state": {"method": "r²SCAN", "program": "dft", "energy_above_hull_meV_per_atom": 0, "magnetic_order": "none"}, "notes_on_the_results": {"notes": ["The free electrons' plasma energy is 3.93 eV (3.1 across c and 5.2 along c). The plasmon is given for light polarised along c, where the crystal conducts best. That polarisation's ε₁ first rises through zero at 1.76 eV, but with an ε₂ of 10 that is too damped to count as a plasmon. The lowest zero that is sharp, or has little loss, is the plasmon at 14.12 eV.", "Up to 8 eV, the mean ε₂ of the transitions between bands has a local peak of 12 at 4.1 eV. For light polarised along c, the ε₂ of the transitions between bands is already over 1 at 0.3 eV, the lowest energy that is looked at, so no onset is given. A clear window, in which it stays under 1 just above the plasmon, is looked for only where the plasmon lies under 5 eV.", "At 633 nm, by axis, ε is 4.9 + 19i across c and −0.43 + 11i along c. Depending on the polarisation, it reflects 49% across c and 45% along c, a contrast of 5 points by the unrounded values.", "The absorption of a small sphere of it in water has no strong, clear peak between 0.5 and 5 eV, but rises to 46 μm² per μm³ by 5 eV. The sphere's plasmon needs ε₁ near −3.5 and a small ε₂.", "From 5.34 eV to 6.87 eV, ε₁ is negative for one polarisation and positive for another, and that is the widest of several such stretches. But to count as hyperbolic it has to be larger in size than ε₂ in both, and no such range is 0.05 eV wide. Within that stretch it comes nearest at 6.44 eV, where ε is 1.3 + 6.7i across c and −1.4 + 7.9i along c."]}, "run_times": {"this_property": ["r²SCAN single point with independent-particle optics (10 atoms, 324 k-points, 162-point k-mesh for the optics, 173 bands, k·p interpolation between the k-points): 2.5 min on 4 vCPUs (AMD EPYC)."]}}